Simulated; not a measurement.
{"formula": "Na3Sc2TcO6", "space_group": "C2/m", "property": "magnetic ground state among collinear orders", "method": {"name": "r²SCAN", "program": "dft", "known_error": "On insulators without a U in our tests, it told rightly whether a magnet has a net moment or is an antiferromagnet in 124 of 135, missed measured ordered moments by 0.4 μB on average, and gave an order to 9 of 22 that really have none. Its competing phases and elements may have used any of our builds. Put on one zero, their energies agreed within 0.13 meV per atom in nine of ten, but about one magnetic run in fifty ended in another state."}, "notes": ["The moments are spins alone, and a site's is that within a sphere whose radius is about 0.4 of its atom's shortest bond. That holds only a third to three quarters of a 4d or 5d ion's spin.", "A label such as O1 counts that element's sites, in the structure's order."], "caution": "Some of these results are doubtful; see the notes after them.", "structure": {"cell": {"a": 5.435, "b": 9.29, "c": 5.686, "beta": 107.85}, "sites": [["Na", "2a", 0, 0, 0], ["Na", "4g", 0, 0.3364, 0], ["Sc", "4h", 0, 0.1722, 0.5], ["Tc", "2d", 0, 0.5, 0.5], ["O", "4i", 0.2418, 0, 0.7007], ["O", "8j", 0.2425, 0.332, 0.713]], "relaxed_in": "r²SCAN", "starting_structure": "a calculated one from the Alexandria database"}, "values": {"magnetic_order": "antiferromagnetic", "kind_of_order_is_decided_in_this_method": true, "net_moment_μB_per_formula_unit": 0.0, "site_moments_μB": {"Tc": [1.19, -1.19], "O1": [0.08, -0.08]}, "list_of_orders": [{"order": "the ground state's order (spins opposed in all of the Tc–Tc pairs at 5.38 Å and all at 5.69 Å)", "energy_meV_per_magnetic_atom": -2.6}, {"order": "spins opposed in all of the Tc–Tc pairs at 5.38 Å and none at 5.69 Å", "energy_meV_per_magnetic_atom": -2.3}, {"order": "spins opposed in half of the Tc–Tc pairs at 5.38 Å and all at 5.69 Å", "energy_meV_per_magnetic_atom": -1.8}, {"order": "spins opposed in half of the Tc–Tc pairs at 5.38 Å and none at 5.69 Å", "energy_meV_per_magnetic_atom": -1.3}, {"order": "parallel spins", "energy_meV_per_magnetic_atom": 0}]}, "ground_state": {"method": "r²SCAN", "program": "dft", "energy_above_hull_meV_per_atom": 66}, "notes_on_the_results": {"notes": ["By their coarse meshes of k-points, the list's energies can be several meV off.", "Spins are opposed in all of the Tc–Tc pairs at 5.38 Å and in none at 5.44 Å.", "This is the lowest state found from seven collinear starts. The list's distances and energies, per Tc, are from rougher runs with fewer k-points, on the structure relaxed from parallel spins. With the full k-points, and relaxed only where that promised a gain, this state lies 2.6 meV per Tc below parallel spins. Relaxing this order promised next to no gain, so its structure is the one to which the parallel start relaxed. The list leaves out further states, from −0.7 up.", "Without a U, the gap in r²SCAN of a compound with moments on an open d shell can be several times too narrow."]}}